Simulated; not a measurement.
{"material": "amorphous Mg₀.₈Al₀.₂O₁.₁ on Si", "family": "amorphous insulators on silicon, germanium and other cubic channels", "design": {"channel": "Si", "host": "Mg", "guest": "Al", "share": 0.2, "nitrogen": 0}, "what": "one periodic stack of amorphous Mg₀.₈Al₀.₂O₁.₁ and Si(001), with two interfaces", "formula": "Al14Mg56O93Si88", "method": "A stack is periodic, with two abrupt interfaces on Si(001), and has no native oxide, interlayer, hydrogen or fixed charge. The insulator has just enough extra anions to take the electrons of the faces' cut bonds. The insulator was melted and quenched between the faces by the learned potential PET-MAD, with every mass set to 25 u, under restraints that keep the channel whole, its back bonds free of anions, the anions apart and the film unpolarised. Then r²SCAN relaxed it for up to about eight steps at one k-point, with the channel's inner planes held, and lined up the two sides by the potentials at their atoms. The insulator's edges are medians over 6 cells of the glass alone, which PET-MAD quenched and r²SCAN relaxed. They are from PBE0 with 1/ε∞ of exact exchange, in one snapshot of PET-MAD's zero-point and 300 K vibrations. The channel's edges are HSE06's at r²SCAN's lattice, with the valence edge raised as spin–orbit coupling raises r²SCAN's. The code is our DFT code, but for the channel's lattice and spin–orbit shift and the glass's ε∞, which are VASP's.", "check_against_measurements": {"summary": "This method failed its check, against internal photoemission from one group on 12 channels and photoemission from seven groups on silicon. Between channels, a change in the insulator's conduction edge over the channel's valence edge was 0.68 eV off (root mean square), where 0.5 was allowed and predicting no change gives 0.70. A change of insulator was 0.69 eV off for electrons, against 0.64, and 0.87 for holes, against 0.92. Without silica, both were about twice as far off as predicting no change. Against internal photoemission, the conduction edges of insulators other than silica lay 0.5 eV too low on silicon, on average, and 0.5 eV too high on germanium. Barriers for holes were 0.7 eV too high on average, and Al₂O₃'s and HfO₂'s on silicon 0.9 to 2.3 eV too high. Nine of the alloy channels weren't compared, SiGe among them. The channel's gap, which the barrier for electrons subtracts, is unchecked, as are the density, the permittivity and the bonds.", "properties": {}}, "caveats": ["The potential feels no long-range field, and it sets where the ions near the interface end up, and so the interface's dipole. Melting eight pairs again in r²SCAN moved their mean barriers by up to 0.7 eV, and the standard errors leave that out.", "A stack has a gap if r²SCAN gives it over 0.3 eV at its one k-point. The others are averaged in, and the mean is unsound if they are the majority.", "By our own rule, a cell is partly crystallised if its cations' strongest Bragg peak is over half a perfect crystal's. Glassy ones have 0.15 to 0.4 of it, and some lie between.", "The hybrid's gaps of these glasses can miss those of real films by about 2 eV either way. Silica's is 9.9 eV against a measured 8.9 (Afanas'ev and Stesmans, 2000)."], "against_photoemission": "This very pair wasn't compared. In the check's MgO on Si, the insulator's conduction edge over the channel's valence edge is 0.80 eV below one group's measured value, and the barrier for holes is 0.31 eV above what follows from that group's gap of the insulator. This design may miss by another amount.", "this_stack": {"electron_barrier_ev": 1.524, "hole_barrier_ev": 3.424, "r2scan_gap_at_one_k_point_ev": 1.167}, "mean_of_all_stacks": {"electron_barrier_ev": 1.665, "hole_barrier_ev": 3.286, "percent_with_a_gap": 90.0}, "partly_crystallised": false, "strongest_bragg_peak_of_the_cations": 0.369, "mean_atom_of_the_channel_faces": {"bonds_to_insulator_anions": 2.0, "bonds_to_insulator_cations": 0.188, "bonds_along_the_face": 0.0, "share_with_under_four_bonds": 0.0}, "largest_force_left_ev_angstrom": 0.124, "quench_ps": 14.4, "structure_from_learned_potential": {"lattice_angstrom": [[10.88, 0.0, 0.0], [0.0, 10.88, 0.0], [0.0, 0.0, 32.26]], "sites_fractional": [["Si", 0.0257, 0.0027, 0.4231], ["Si", 0.2293, 0.2218, 0.4217], ["Si", 0.9818, 0.4953, 0.4221], ["Si", 0.2896, 0.7744, 0.425], ["Si", 0.4936, 0.9908, 0.424], ["Si", 0.7812, 0.2808, 0.421], ["Si", 0.5159, 0.5289, 0.4224], ["Si", 0.7351, 0.7242, 0.4246], ["Si", 0.1259, 0.3774, 0.3828], ["Si", 0.3798, 0.1255, 0.3802], ["Si", 0.1348, 0.8688, 0.3806], ["Si", 0.3807, 0.6318, 0.3788], ["Si", 0.6269, 0.3806, 0.3818], ["Si", 0.8833, 0.1249, 0.3825], ["Si", 0.6345, 0.878, 0.3832], ["Si", 0.8711, 0.6247, 0.378], ["Si", 0.0032, 0.2517, 0.3384], ["Si", 0.2533, 0.9999, 0.3375], ["Si", 0.002, 0.7504, 0.3381], ["Si", 0.2512, 0.5016, 0.3391], ["Si", 0.5026, 0.2538, 0.3387], ["Si", 0.7544, 0.0032, 0.3394], ["Si", 0.5068, 0.7571, 0.3377], ["Si", 0.7478, 0.4999, 0.3364], ["Si", 0.125, 0.125, 0.2951], ["Si", 0.375, 0.375, 0.2951], ["Si", 0.125, 0.625, 0.2951], ["Si", 0.375, 0.875, 0.2951], ["Si", 0.625, 0.125, 0.2951], ["Si", 0.875, 0.375, 0.2951], ["Si", 0.625, 0.625, 0.2951], ["Si", 0.875, 0.875, 0.2951], ["Si", 0.0, 0.0, 0.2529], ["Si", 0.25, 0.25, 0.2529], ["Si", 0.0, 0.5, 0.2529], ["Si", 0.25, 0.75, 0.2529], ["Si", 0.5, 0.0, 0.2529], ["Si", 0.75, 0.25, 0.2529], ["Si", 0.5, 0.5, 0.2529], ["Si", 0.75, 0.75, 0.2529], ["Si", 0.125, 0.375, 0.2108], ["Si", 0.375, 0.125, 0.2108], ["Si", 0.125, 0.875, 0.2108], ["Si", 0.375, 0.625, 0.2108], ["Si", 0.625, 0.375, 0.2108], ["Si", 0.875, 0.125, 0.2108], ["Si", 0.625, 0.875, 0.2108], ["Si", 0.875, 0.625, 0.2108], ["Si", 0.0, 0.25, 0.1686], ["Si", 0.25, 0.0, 0.1686], ["Si", 0.0, 0.75, 0.1686], ["Si", 0.25, 0.5, 0.1686], ["Si", 0.5, 0.25, 0.1686], ["Si", 0.75, 0.0, 0.1686], ["Si", 0.5, 0.75, 0.1686], ["Si", 0.75, 0.5, 0.1686], ["Si", 0.125, 0.125, 0.1265], ["Si", 0.375, 0.375, 0.1265], ["Si", 0.125, 0.625, 0.1265], ["Si", 0.375, 0.875, 0.1265], ["Si", 0.625, 0.125, 0.1265], ["Si", 0.875, 0.375, 0.1265], ["Si", 0.625, 0.625, 0.1265], ["Si", 0.875, 0.875, 0.1265], ["Si", 0.9987, 0.9982, 0.0818], ["Si", 0.2542, 0.2471, 0.0843], ["Si", 0.9942, 0.5043, 0.0845], ["Si", 0.2485, 0.7498, 0.0878], ["Si", 0.4986, 0.0049, 0.0851], ["Si", 0.7539, 0.2427, 0.0822], ["Si", 0.5071, 0.4928, 0.0841], ["Si", 0.7542, 0.7494, 0.082], ["Si", 0.1254, 0.3763, 0.0472], ["Si", 0.3758, 0.1241, 0.0394], ["Si", 0.1252, 0.8633, 0.0431], ["Si", 0.3752, 0.6248, 0.0494], ["Si", 0.6275, 0.3643, 0.0389], ["Si", 0.8761, 0.118, 0.0353], ["Si", 0.6292, 0.8863, 0.0443], ["Si", 0.874, 0.6214, 0.0361], ["Si", 0.9995, 0.2697, 0.0017], ["Si", 0.273, 0.9654, 0.004], ["Si", 0.0345, 0.7176, 0.9971], ["Si", 0.2432, 0.5113, 0.008], ["Si", 0.5131, 0.228, 0.9933], ["Si", 0.7221, 0.0124, 0.9925], ["Si", 0.4842, 0.7676, 0.0113], ["Si", 0.774, 0.4634, 0.9957], ["O", 0.9706, 0.4041, 0.5396], ["O", 0.8958, 0.52, 0.8938], ["O", 0.6345, 0.7238, 0.7063], ["Mg", 0.4522, 0.2206, 0.5684], ["O", 0.2729, 0.7287, 0.4734], ["Mg", 0.0176, 0.9525, 0.7267], ["O", 0.3778, 0.6497, 0.6329], ["Mg", 0.9985, 0.6703, 0.6725], ["O", 0.3851, 0.87, 0.9942], ["Al", 0.422, 0.5497, 0.777], ["Mg", 0.8298, 0.4665, 0.6977], ["O", 0.257, 0.1047, 0.7963], ["O", 0.8497, 0.2764, 0.9059], ["Al", 0.7767, 0.6875, 0.615], ["O", 0.2763, 0.9554, 0.5262], ["Mg", 0.1697, 0.654, 0.9216], ["O", 0.6087, 0.2257, 0.8774], ["O", 0.0815, 0.7298, 0.5285], ["O", 0.2749, 0.246, 0.4688], ["Mg", 0.6658, 0.3901, 0.6414], ["O", 0.0279, 0.577, 0.4612], ["O", 0.2208, 0.9994, 0.9586], ["O", 0.42, 0.9207, 0.6621], ["Mg", 0.9641, 0.2363, 0.6671], ["O", 0.9317, 0.2706, 0.7538], ["O", 0.1993, 0.4454, 0.9005], ["O", 0.7502, 0.9297, 0.9516], ["O", 0.3354, 0.5696, 0.8246], ["O", 0.5587, 0.7665, 0.5253], ["Mg", 0.4972, 0.606, 0.6784], ["Mg", 0.6216, 0.0417, 0.7597], ["O", 0.7897, 0.5366, 0.6402], ["O", 0.0057, 0.9317, 0.4661], ["Mg", 0.6095, 0.8774, 0.6654], ["O", 0.4502, 0.3894, 0.7761], ["Mg", 0.5205, 0.7663, 0.7519], ["Mg", 0.7189, 0.5849, 0.9033], ["O", 0.8015, 0.7442, 0.4692], ["Mg", 0.9938, 0.3885, 0.9223], ["O", 0.2054, 0.9355, 0.7341], ["O", 0.6324, 0.135, 0.9776], ["O", 0.239, 0.4465, 0.5369], ["Mg", 0.372, 0.2967, 0.6562], ["Mg", 0.3072, 0.927, 0.8939], ["O", 0.6657, 0.4915, 0.8496], ["Mg", 0.4847, 0.9327, 0.5191], ["O", 0.4733, 0.99, 0.8806], ["O", 0.3868, 0.6425, 0.7333], ["O", 0.2406, 0.1224, 0.8916], ["O", 0.3863, 0.8875, 0.4334], ["O", 0.4531, 0.5368, 0.9068], ["O", 0.9202, 0.5414, 0.8103], ["Mg", 0.6778, 0.2926, 0.9267], ["Mg", 0.725, 0.5766, 0.7924], ["O", 0.7068, 0.4797, 0.5192], ["Mg", 0.4343, 0.6451, 0.506], ["Al", 0.3622, 0.4097, 0.9217], ["O", 0.7248, 0.4467, 0.7477], ["Mg", 0.9919, 0.9293, 0.6424], ["Al", 0.2589, 0.4395, 0.8479], ["Mg", 0.9208, 0.1317, 0.7952], ["O", 0.5993, 0.3156, 0.5918], ["O", 0.5418, 0.0648, 0.5586], ["O", 0.5372, 0.0331, 0.47], ["Mg", 0.1872, 0.0995, 0.4976], ["O", 0.983, 0.5345, 0.7204], ["O", 0.6663, 0.1985, 0.7332], ["O", 0.273, 0.4115, 0.6245], ["O", 0.9522, 0.0614, 0.6805], ["Mg", 0.0872, 0.5268, 0.5169], ["O", 0.7977, 0.2976, 0.6711], ["Mg", 0.5458, 0.3301, 0.831], ["Al", 0.7707, 0.8027, 0.726], ["O", 0.4684, 0.2752, 0.9464], ["Mg", 0.2182, 0.0434, 0.5822], ["Mg", 0.6248, 0.16, 0.5034], ["O", 0.9927, 0.184, 0.8473], ["O", 0.4703, 0.9354, 0.76], ["O", 0.0136, 0.9757, 0.788], ["Mg", 0.0068, 0.7272, 0.5833], ["Mg", 0.8488, 0.8817, 0.8171], ["Mg", 0.6327, 0.9157, 0.8995], ["Mg", 0.3177, 0.256, 0.7699], ["O", 0.6502, 0.0552, 0.6388], ["O", 0.5176, 0.4201, 0.6753], ["O", 0.1434, 0.6092, 0.9845], ["Al", 0.2293, 0.7969, 0.5232], ["O", 0.7309, 0.2387, 0.465], ["Mg", 0.4803, 0.0362, 0.6205], ["Mg", 0.7183, 0.6635, 0.5188], ["Mg", 0.1653, 0.3336, 0.5821], ["O", 0.7119, 0.9483, 0.7137], ["O", 0.7691, 0.0347, 0.8753], ["Mg", 0.9307, 0.4697, 0.5977], ["Mg", 0.1685, 0.1928, 0.8406], ["O", 0.4908, 0.5373, 0.5574], ["Al", 0.8973, 0.1315, 0.8876], ["Al", 0.6804, 0.1296, 0.8369], ["Al", 0.1784, 0.9566, 0.7894], ["O", 0.4392, 0.5062, 0.4649], ["Mg", 0.906, 0.8742, 0.9187], ["O", 0.1298, 0.73, 0.7788], ["O", 0.7927, 0.198, 0.5438], ["Al", 0.1314, 0.1049, 0.9314], ["O", 0.5496, 0.6392, 0.7936], ["Mg", 0.9787, 0.7571, 0.4784], ["O", 0.3788, 0.2079, 0.7127], ["O", 0.06, 0.5836, 0.617], ["Mg", 0.5195, 0.603, 0.8523], ["Mg", 0.3634, 0.0154, 0.7149], ["O", 0.5359, 0.1393, 0.8084], ["Al", 0.9524, 0.6299, 0.8579], ["Mg", 0.2209, 0.7167, 0.8292], ["O", 0.18, 0.3592, 0.8073], ["O", 0.3187, 0.441, 0.9734], ["O", 0.9924, 0.0342, 0.9174], ["O", 0.3283, 0.7152, 0.5551], ["O", 0.7568, 0.2679, 0.8137], ["O", 0.7054, 0.4685, 0.9511], ["O", 0.9011, 0.7831, 0.6318], ["Mg", 0.9689, 0.6743, 0.7619], ["O", 0.0115, 0.7626, 0.9503], ["Al", 0.4637, 0.6888, 0.9247], ["O", 0.8844, 0.3867, 0.4396], ["Mg", 0.2325, 0.7484, 0.7315], ["O", 0.8719, 0.7721, 0.8666], ["Mg", 0.4171, 0.0023, 0.8165], ["O", 0.9041, 0.3808, 0.9844], ["O", 0.5014, 0.299, 0.5184], ["Mg", 0.7518, 0.1106, 0.6858], ["O", 0.1054, 0.6544, 0.8668], ["Mg", 0.689, 0.147, 0.5884], ["Mg", 0.2132, 0.5624, 0.6504], ["O", 0.5923, 0.7303, 0.8918], ["O", 0.3801, 0.3363, 0.8667], ["O", 0.1716, 0.7159, 0.6782], ["O", 0.3204, 0.7546, 0.9135], ["O", 0.6314, 0.7525, 0.6207], ["O", 0.1277, 0.112, 0.4369], ["O", 0.7618, 0.0303, 0.7981], ["Mg", 0.5339, 0.3193, 0.7252], ["Mg", 0.8246, 0.3563, 0.5049], ["O", 0.0089, 0.3013, 0.6146], ["O", 0.2674, 0.8905, 0.8311], ["O", 0.9309, 0.7967, 0.7137], ["O", 0.1436, 0.9065, 0.6117], ["Al", 0.5872, 0.415, 0.5459], ["Mg", 0.4991, 0.7065, 0.5834], ["Mg", 0.0206, 0.4224, 0.773], ["Mg", 0.9616, 0.228, 0.5602], ["Mg", 0.3273, 0.539, 0.581], ["Al", 0.7702, 0.2962, 0.7593], ["O", 0.8384, 0.6613, 0.5653], ["O", 0.5391, 0.6981, 0.9719], ["O", 0.0751, 0.2402, 0.9579], ["O", 0.6206, 0.6307, 0.4368], ["Mg", 0.4377, 0.1683, 0.8915], ["O", 0.1302, 0.1679, 0.5505], ["Mg", 0.2801, 0.81, 0.6407], ["O", 0.7953, 0.7469, 0.7773], ["Mg", 0.8213, 0.3908, 0.8538], ["Mg", 0.3551, 0.3793, 0.4958], ["O", 0.3473, 0.1559, 0.6113]]}, "structure_after_r2scan": {"lattice_angstrom": [[10.88, 0.0, 0.0], [0.0, 10.88, 0.0], [0.0, 0.0, 32.26]], "sites_fractional": [["Si", 0.0226, 0.0007, 0.4208], ["Si", 0.2269, 0.2191, 0.4199], ["Si", 0.9798, 0.4923, 0.4202], ["Si", 0.2855, 0.7739, 0.4229], ["Si", 0.4904, 0.9882, 0.4223], ["Si", 0.778, 0.2789, 0.419], ["Si", 0.5128, 0.5274, 0.4209], ["Si", 0.7325, 0.7217, 0.423], ["Si", 0.1255, 0.3763, 0.3821], ["Si", 0.3785, 0.1245, 0.3792], ["Si", 0.1326, 0.8678, 0.3792], ["Si", 0.3779, 0.6306, 0.3778], ["Si", 0.6242, 0.3791, 0.381], ["Si", 0.8804, 0.1234, 0.3815], ["Si", 0.6331, 0.8767, 0.3826], ["Si", 0.87, 0.6233, 0.377], ["Si", 0.0022, 0.2504, 0.3379], ["Si", 0.2525, 0.9989, 0.3367], ["Si", 0.0007, 0.7491, 0.3373], ["Si", 0.2502, 0.5005, 0.3382], ["Si", 0.5015, 0.2525, 0.3378], ["Si", 0.7526, 0.0017, 0.3385], ["Si", 0.5056, 0.7559, 0.3373], ["Si", 0.746, 0.4985, 0.3359], ["Si", 0.125, 0.125, 0.2951], ["Si", 0.375, 0.375, 0.2951], ["Si", 0.125, 0.625, 0.2951], ["Si", 0.375, 0.875, 0.2951], ["Si", 0.625, 0.125, 0.2951], ["Si", 0.875, 0.375, 0.2951], ["Si", 0.625, 0.625, 0.2951], ["Si", 0.875, 0.875, 0.2951], ["Si", 0.0, 0.0, 0.2529], ["Si", 0.25, 0.25, 0.2529], ["Si", 0.0, 0.5, 0.2529], ["Si", 0.25, 0.75, 0.2529], ["Si", 0.5, 0.0, 0.2529], ["Si", 0.75, 0.25, 0.2529], ["Si", 0.5, 0.5, 0.2529], ["Si", 0.75, 0.75, 0.2529], ["Si", 0.125, 0.375, 0.2108], ["Si", 0.375, 0.125, 0.2108], ["Si", 0.125, 0.875, 0.2108], ["Si", 0.375, 0.625, 0.2108], ["Si", 0.625, 0.375, 0.2108], ["Si", 0.875, 0.125, 0.2108], ["Si", 0.625, 0.875, 0.2108], ["Si", 0.875, 0.625, 0.2108], ["Si", 0.0, 0.25, 0.1686], ["Si", 0.25, 0.0, 0.1686], ["Si", 0.0, 0.75, 0.1686], ["Si", 0.25, 0.5, 0.1686], ["Si", 0.5, 0.25, 0.1686], ["Si", 0.75, 0.0, 0.1686], ["Si", 0.5, 0.75, 0.1686], ["Si", 0.75, 0.5, 0.1686], ["Si", 0.125, 0.125, 0.1265], ["Si", 0.375, 0.375, 0.1265], ["Si", 0.125, 0.625, 0.1265], ["Si", 0.375, 0.875, 0.1265], ["Si", 0.625, 0.125, 0.1265], ["Si", 0.875, 0.375, 0.1265], ["Si", 0.625, 0.625, 0.1265], ["Si", 0.875, 0.875, 0.1265], ["Si", 0.997, 0.9991, 0.0818], ["Si", 0.2515, 0.2496, 0.0844], ["Si", 0.9931, 0.5046, 0.0842], ["Si", 0.2461, 0.7525, 0.0876], ["Si", 0.4964, 0.0063, 0.0849], ["Si", 0.7508, 0.2443, 0.0823], ["Si", 0.5028, 0.4968, 0.0844], ["Si", 0.7522, 0.7513, 0.0822], ["Si", 0.1245, 0.3781, 0.0461], ["Si", 0.3698, 0.1251, 0.0395], ["Si", 0.1216, 0.865, 0.0424], ["Si", 0.3733, 0.6299, 0.0487], ["Si", 0.6192, 0.3651, 0.0401], ["Si", 0.872, 0.1184, 0.0354], ["Si", 0.6258, 0.8867, 0.0441], ["Si", 0.8701, 0.6228, 0.0363], ["Si", 0.9929, 0.272, 0.0021], ["Si", 0.2659, 0.9693, 0.0027], ["Si", 0.0305, 0.7188, 0.9967], ["Si", 0.2417, 0.5161, 0.0077], ["Si", 0.5074, 0.2297, 0.9943], ["Si", 0.7163, 0.0148, 0.9927], ["Si", 0.479, 0.7742, 0.0097], ["Si", 0.7627, 0.4649, 0.9976], ["O", 0.9605, 0.4042, 0.5359], ["O", 0.8748, 0.5277, 0.894], ["O", 0.6239, 0.7282, 0.7041], ["Mg", 0.4455, 0.2181, 0.5653], ["O", 0.2664, 0.7278, 0.4712], ["Mg", 0.008, 0.9523, 0.7243], ["O", 0.3673, 0.6502, 0.6307], ["Mg", 0.9863, 0.6696, 0.6712], ["O", 0.3797, 0.8764, 0.9919], ["Al", 0.4089, 0.5524, 0.7756], ["Mg", 0.8213, 0.4621, 0.6958], ["O", 0.2471, 0.1153, 0.7959], ["O", 0.8286, 0.2783, 0.9044], ["Al", 0.7693, 0.6857, 0.6127], ["O", 0.2712, 0.9523, 0.5239], ["Mg", 0.1625, 0.6537, 0.9198], ["O", 0.5881, 0.2289, 0.8758], ["O", 0.0751, 0.7271, 0.5265], ["O", 0.2725, 0.2415, 0.4672], ["Mg", 0.6606, 0.3921, 0.6376], ["O", 0.0259, 0.5731, 0.4596], ["O", 0.2097, 0.008, 0.958], ["O", 0.411, 0.9187, 0.6588], ["Mg", 0.9551, 0.2334, 0.6615], ["O", 0.9175, 0.278, 0.7559], ["O", 0.2092, 0.4757, 0.9035], ["O", 0.7422, 0.9363, 0.9508], ["O", 0.3267, 0.5766, 0.8238], ["O", 0.5518, 0.7643, 0.5232], ["Mg", 0.4898, 0.6101, 0.675], ["Mg", 0.6097, 0.0462, 0.7567], ["O", 0.7846, 0.5361, 0.638], ["O", 0.0037, 0.9289, 0.464], ["Mg", 0.6032, 0.8782, 0.6626], ["O", 0.4461, 0.3939, 0.7748], ["Mg", 0.5077, 0.768, 0.7491], ["Mg", 0.6888, 0.5827, 0.9048], ["O", 0.7979, 0.7419, 0.4678], ["Mg", 0.9512, 0.3931, 0.9261], ["O", 0.1969, 0.9375, 0.733], ["O", 0.6247, 0.1353, 0.9781], ["O", 0.2337, 0.4396, 0.5362], ["Mg", 0.3726, 0.2981, 0.6555], ["Mg", 0.2917, 0.9319, 0.8921], ["O", 0.6494, 0.5002, 0.8484], ["Mg", 0.479, 0.9304, 0.517], ["O", 0.4577, 0.9969, 0.8788], ["O", 0.3747, 0.6418, 0.7307], ["O", 0.225, 0.1305, 0.8899], ["O", 0.3825, 0.8862, 0.4319], ["O", 0.4637, 0.5462, 0.907], ["O", 0.8973, 0.5462, 0.8106], ["Mg", 0.6579, 0.2899, 0.9264], ["Mg", 0.7106, 0.5808, 0.7909], ["O", 0.6977, 0.4791, 0.5166], ["Mg", 0.4273, 0.643, 0.5043], ["Al", 0.363, 0.4255, 0.9218], ["O", 0.7079, 0.4482, 0.7447], ["Mg", 0.9829, 0.9288, 0.6395], ["Al", 0.2456, 0.4531, 0.8502], ["Mg", 0.9099, 0.1328, 0.7935], ["O", 0.5926, 0.313, 0.5891], ["O", 0.5343, 0.0626, 0.5567], ["O", 0.5341, 0.0305, 0.4683], ["Mg", 0.1832, 0.0956, 0.4952], ["O", 0.9682, 0.5363, 0.7191], ["O", 0.6599, 0.2038, 0.7316], ["O", 0.2665, 0.4101, 0.625], ["O", 0.9453, 0.0612, 0.6776], ["Mg", 0.0826, 0.5228, 0.5156], ["O", 0.7905, 0.2961, 0.6671], ["Mg", 0.5379, 0.3494, 0.833], ["Al", 0.7587, 0.8073, 0.7246], ["O", 0.4661, 0.2789, 0.947], ["Mg", 0.2109, 0.0386, 0.5792], ["Mg", 0.6207, 0.1575, 0.5013], ["O", 0.9755, 0.1834, 0.8458], ["O", 0.4595, 0.9372, 0.7584], ["O", 0.0046, 0.981, 0.7848], ["Mg", 0.0005, 0.7267, 0.5814], ["Mg", 0.8288, 0.8876, 0.8169], ["Mg", 0.6203, 0.9263, 0.8988], ["Mg", 0.3698, 0.2239, 0.7711], ["O", 0.6415, 0.055, 0.6367], ["O", 0.5139, 0.4256, 0.6715], ["O", 0.1397, 0.612, 0.9844], ["Al", 0.2223, 0.794, 0.5211], ["O", 0.7255, 0.2376, 0.4628], ["Mg", 0.4716, 0.0371, 0.6184], ["Mg", 0.7116, 0.6623, 0.517], ["Mg", 0.1676, 0.323, 0.5823], ["O", 0.7015, 0.9528, 0.7118], ["O", 0.7496, 0.0423, 0.8734], ["Mg", 0.9257, 0.4702, 0.594], ["Mg", 0.1519, 0.2074, 0.8387], ["O", 0.4831, 0.5346, 0.5561], ["Al", 0.8808, 0.1338, 0.8864], ["Al", 0.6608, 0.1376, 0.8351], ["Al", 0.1693, 0.971, 0.7875], ["O", 0.4341, 0.5046, 0.4631], ["Mg", 0.897, 0.8755, 0.9189], ["O", 0.1159, 0.715, 0.7758], ["O", 0.7875, 0.194, 0.5415], ["Al", 0.1173, 0.1111, 0.9301], ["O", 0.5371, 0.6435, 0.7909], ["Mg", 0.9751, 0.7538, 0.4762], ["O", 0.3897, 0.2006, 0.7098], ["O", 0.0541, 0.5826, 0.6145], ["Mg", 0.5063, 0.6188, 0.8497], ["Mg", 0.3564, 0.0119, 0.7111], ["O", 0.5141, 0.145, 0.8043], ["Al", 0.935, 0.6367, 0.8582], ["Mg", 0.2025, 0.7199, 0.8267], ["O", 0.1457, 0.3798, 0.8158], ["O", 0.3263, 0.4506, 0.9743], ["O", 0.9784, 0.0388, 0.9163], ["O", 0.3207, 0.7116, 0.5527], ["O", 0.731, 0.2799, 0.8137], ["O", 0.6968, 0.4662, 0.9523], ["O", 0.8923, 0.7826, 0.6295], ["Mg", 0.9518, 0.6753, 0.7605], ["O", 0.0036, 0.7646, 0.9502], ["Al", 0.4558, 0.7014, 0.9229], ["O", 0.8811, 0.3844, 0.4372], ["Mg", 0.2185, 0.7471, 0.7301], ["O", 0.8618, 0.7824, 0.8655], ["Mg", 0.4068, 0.9984, 0.8164], ["O", 0.8927, 0.3818, 0.9863], ["O", 0.4965, 0.2973, 0.5157], ["Mg", 0.7414, 0.1147, 0.684], ["O", 0.0893, 0.6593, 0.8657], ["Mg", 0.6828, 0.145, 0.5862], ["Mg", 0.2042, 0.5629, 0.6491], ["O", 0.5796, 0.7454, 0.8887], ["O", 0.3695, 0.3484, 0.8673], ["O", 0.1593, 0.7183, 0.6761], ["O", 0.3103, 0.7601, 0.9116], ["O", 0.6231, 0.7487, 0.6188], ["O", 0.1239, 0.1107, 0.4345], ["O", 0.7459, 0.0393, 0.7967], ["Mg", 0.5419, 0.3402, 0.7231], ["Mg", 0.8161, 0.3573, 0.5021], ["O", 0.0049, 0.3005, 0.6105], ["O", 0.2527, 0.8939, 0.8284], ["O", 0.9178, 0.7981, 0.7119], ["O", 0.1337, 0.903, 0.6084], ["Al", 0.5795, 0.4135, 0.5435], ["Mg", 0.4908, 0.7054, 0.5813], ["Mg", 0.0088, 0.4281, 0.7758], ["Mg", 0.9575, 0.2291, 0.5561], ["Mg", 0.3196, 0.5362, 0.5801], ["Al", 0.7576, 0.3009, 0.7601], ["O", 0.8317, 0.6586, 0.5633], ["O", 0.5356, 0.7102, 0.9693], ["O", 0.0593, 0.2467, 0.9563], ["O", 0.6179, 0.6285, 0.4349], ["Mg", 0.4176, 0.176, 0.8906], ["O", 0.1248, 0.1642, 0.5476], ["Mg", 0.2699, 0.8082, 0.6384], ["O", 0.7798, 0.7535, 0.7761], ["Mg", 0.8068, 0.4009, 0.8523], ["Mg", 0.3493, 0.3771, 0.4938], ["O", 0.3378, 0.1571, 0.6082]]}, "definitions": "The barrier for holes is the channel's valence edge less the insulator's, and that for electrons is the insulator's conduction edge less the channel's. By our own rule, the glass's valence edge passes over one filled level for every 20 anions, which in oxides usually puts it 0.2 to 0.7 eV under the highest, and with nitrogen can put it further. Its conduction edge passes over up to as many empty levels that are spread over fewer than ten atoms.", "run_times": ["r²SCAN and HSE06 on the channel's crystal in our DFT code (8 atoms): 26 s on 16 vCPUs (Intel Xeon).", "melt, quench and vibrations of the glass with PET-MAD, 6 runs (126 atoms): 2,616 to 4,400 s each on 4 vCPUs (AMD EPYC).", "r²SCAN relaxation of the glass in our DFT code, 6 runs (126 atoms): 61 to 354 s each on 16 vCPUs (AMD EPYC, Intel Xeon).", "levels of the glass in our DFT code, once with HSE06 and twice with dielectric-dependent PBE0, 6 runs (126 atoms): 252 to 393 s each on 16 vCPUs (AMD EPYC, Intel Xeon).", "melt and quench of the insulator on the channel with PET-MAD, 10 runs (251 atoms): 1,378 to 1,788 s each on 16 vCPUs (AMD EPYC).", "r²SCAN relaxation of the stack in our DFT code, 10 runs (251 atoms): 93 to 229 s each on 16 vCPUs (AMD EPYC, Intel Xeon)."]}